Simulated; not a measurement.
{"formula": "Y3P2Te", "space_group": "P6_3/mmc", "property": "optical response and colour of a metal", "method": {"name": "r²SCAN+rVV10", "program": "dft", "known_error": "In our tests on 21 metals, its reflectance near 633 nm missed the measured one by 4 percentage points in the median, but by 19 to 28 in copper, TiN and AuAl₂, and in an earlier test by 38 in VN."}, "notes": ["The spectrum is that of independent particles, without local fields or spin–orbit coupling. The free electrons' damping isn't calculated, but taken as 0.1 eV. The transitions between bands are smeared by 0.1 eV, and their lifetimes, which would smooth peaks and dips, are left out.", "A reflectance is a flat surface's at normal incidence, and the colour is that of its mirror reflection in daylight. They and ε are means over polarisations. The film is free-standing and has that mean ε, and the sunlight is AM1.5G. The sphere is far smaller than the wavelength, and a value for a range is a mean over photon energy. The dip is the lowest clear local minimum from 390 to 750 nm, and its place is only rough.", "The lowest plasmon is taken as the first energy at which ε₁ rises through zero with an ε₂ under 2, or under 5 if that zero is sharp. The strongest peak of energy loss can lie far higher. Over 8 eV ε₁ often grazes zero, so the plasmon can be many eV wide, and another zero could have counted. Its energy hasn't been tested against measurement."], "caution": "The crystal's structure or ground state is in some doubt; see the notes after the results.", "values": {"unscreened_plasma_energy_of_free_electrons_eV": 3.12, "least_unscreened_plasma_energy_over_polarisations_eV": 0.58, "polarisation_of_plasmon_and_onset": "across c", "lowest_plasmon_eV": 16.34, "interband_onset_eV": 0.85, "reflectance_percent": {"450 nm": 31, "550 nm": 27, "633 nm": 25, "650 nm": 24}, "permittivity_at_633_nm": {"ε1": 5.6, "ε2": 5.0}, "dip_in_reflectance": {"wavelength_nm": 650, "reflectance_percent": 24}, "interband_ε2": {"0.5 eV": 0.0, "0.75 eV": 0.59, "1 eV": 8.1, "1.25 eV": 21, "1.5 eV": 8.8, "2 eV": 4.9, "3 eV": 8.7, "5 eV": 9.0}, "colour_CIELAB": {"L*": 59, "a*": 2, "b*": -6, "C*": 6}, "sunlight_absorbed_by_an_opaque_piece_percent": 63, "daylight_through_a_10_nm_film_percent": 55, "width_of_hyperbolic_range_eV": 0.59, "absorption_of_a_small_sphere_in_water_um2_per_um3": {"400 to 700 nm": 11, "700 to 1350 nm": 10}, "mean_interband_ε2_from_800_to_2500_nm": 8.4}, "structure": {"cell": {"a": 4.08, "c": 20.539}, "sites": [["Y", "2a", 0, 0, 0], ["Y", "4f", "1/3", "2/3", 0.1493], ["P", "4f", "1/3", "2/3", 0.5789], ["Te", "2b", 0, 0, 0.25]], "relaxed_in": "r²SCAN+rVV10", "starting_structure": "a guess, made by putting other elements into another crystal's structure, and relaxing or resizing it with learned potentials"}, "ground_state": {"method": "r²SCAN+rVV10", "program": "dft", "energy_above_hull_meV_per_atom": 0, "magnetic_order": "none"}, "notes_on_the_results": {"notes": ["The free electrons' plasma energy is 3.12 eV (3.8 across c and 0.6 along c). The plasmon is given for light polarised across c, where the crystal conducts best. That polarisation's ε₁ first rises through zero at 1.00 eV, but with an ε₂ of 4.3 that is too damped to count as a plasmon. With such a loss a zero counts only if its width is under a fifth of its energy, and this one's width is 0.29 eV, which depends on the assumed damping. The lowest zero that is sharp, or has little loss, is the plasmon at 16.34 eV.", "Up to 8 eV, the mean ε₂ of the transitions between bands has local peaks of 21 at 1.2 eV, 9.8 at 3.8 eV and 9.3 at 5.2 eV. For light polarised across c, the ε₂ of the transitions between bands first reaches 1 at 0.85 eV. A clear window, in which it stays under 1 just above the plasmon, is looked for only where the plasmon lies under 5 eV.", "At 633 nm, depending on the polarisation, it reflects 26% across c and 22% along c, a contrast of 4 points.", "Between 0.5 and 5 eV, a small sphere of it in water absorbs with its most prominent peak at 0.90 eV, where its cross-section for each volume is 18 μm² per μm³ and ε is −3.5 + 3.5i for the polarisation that absorbs most. By 5 eV that cross-section has risen further, to 37. The sphere's plasmon needs ε₁ near −3.5 and a small ε₂.", "From 0.3 eV, the lowest energy that is looked at, to 0.89 eV the crystal is hyperbolic: ε₁ is negative for one polarisation and positive for another, and in both larger in size than ε₂. The loss matters least at 0.60 eV, where ε is −27 + 6.5i across c and 25 + 0.21i along c. Its upper end is set by the negative ε₁, and just beyond it ε is −3.5 + 3.5i across c.", "The remaining notes are on the crystal's structure and ground state.", "Learned potentials relaxed some other structures of this formula and put them higher, and DFT didn't calculate them, so one may still be lower."]}, "run_times": {"this_property": ["r²SCAN+rVV10 single point with independent-particle optics (12 atoms, 363 k-points, 173 bands, k·p interpolation between the k-points): 57 s on 4 vCPUs (AMD EPYC)."]}}